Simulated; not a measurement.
{"material": "amorphous Ti₀.₆Hf₀.₄O₂ on monolayer WSe₂", "family": "amorphous insulators on monolayer channels", "design": {"channel": "WSe2", "host": "Ti", "guest": "Hf", "share": 0.4, "nitrogen": 0}, "what": "one periodic stack of amorphous Ti₀.₆Hf₀.₄O₂ and monolayer WSe₂, with two interfaces", "formula": "Hf16Ti24W12H8O84Se24", "method": "A stack is periodic, with one perfect trigonal prismatic sheet of 12 formula units between the two faces of a film of the insulator. The film was melted and quenched alone by the learned potential PET-MAD, with every mass set to 25 u, and four hydrogens on each face, which extra anions balance (two H₂O in an oxide). Restraints kept it within 21 Å, the anions apart, and each hydrogen on an anion near its face. That potential, with D3's dispersion, laid the sheet on the film and set the stack's height. Then r²SCAN+rVV10 relaxed its atoms for up to about eight steps at Γ, and r²SCAN at one other k-point lined up the sheet and the film's middle by the potentials at their atoms. The insulator's edges are medians over 6 cells of the glass alone, which PET-MAD quenched and r²SCAN relaxed. They are from PBE0 with 1/ε∞ of exact exchange, in one snapshot of PET-MAD's zero-point and 300 K vibrations. The sheet is cut from the 2H crystal, as r²SCAN+rVV10 relaxes that. Its edges are the free sheet's in HSE06, each moved as spin–orbit coupling moves r²SCAN's. The code is our DFT code, but for the crystal, the spin–orbit shifts and the glass's ε∞, which are VASP's.", "check_against_measurements": {"summary": "This method failed its check, against 20 barriers for holes by photoemission on MoS₂ and WS₂ of one or more layers. A change of insulator was 1.31 eV off (root mean square), where 0.5 was allowed and predicting no change gives 1.28. The values were 1.0 eV off, and the worst, one each of TiO₂ and ZnO, 2.5 eV. Three changes of channel on silica were 0.95 eV off, against 0.57. Six conduction edges by internal photoemission were from 0.4 eV too low to 1.4 eV too high. These figures are from before hydrogen was tethered to the anions in the melt. The channel's gap, which the barrier for electrons subtracts, is unchecked, as are the density, the permittivity and the bonds.", "properties": {}}, "caveats": ["The barriers rest on the dipoles of the film's faces, which the potential and the assumed amount of hydrogen set, and the standard errors leave that out. The potential feels no long-range field, and nothing keeps a film unpolarised. So a stack's barriers are for the film's middle, between faces whose own can differ by 2 eV. An insulator that is grown on a sheet may meet it quite differently, and its screening of the sheet's gap isn't included.", "A stack has a gap if r²SCAN gives it over 0.3 eV at its one k-point. The others are averaged in, and the mean is unsound if they are the majority.", "By our own rule, a cell is partly crystallised if its cations' strongest Bragg peak is over half a perfect crystal's. Glassy ones have 0.15 to 0.4 of it, and some lie between.", "The hybrid's gaps of these glasses can miss those of real films by about 2 eV either way. Silica's is 9.9 eV against a measured 8.9 (Afanas'ev and Stesmans, 2000).", "The quick quench leaves defects in some films, such as molecules of water, or silicon with under four anions."], "this_stack": {"electron_barrier_ev": 0.02, "hole_barrier_ev": 3.13, "r2scan_gap_at_one_k_point_ev": 1.293}, "mean_of_all_stacks": {"electron_barrier_ev": -0.011, "hole_barrier_ev": 3.162, "percent_with_a_gap": 100.0}, "partly_crystallised": false, "strongest_bragg_peak_of_the_cations": 0.286, "closest_pair_across_without_hydrogen": {"atoms": "Se–O", "angstrom": 2.93}, "hydrogens_on_no_anion": 0, "oxygens_with_two_or_more_hydrogens": 1, "quench_ps": 14.4, "structure_from_learned_potential": {"lattice_angstrom": [[11.424, 0.0, 0.0], [-5.712, 9.894, 0.0], [0.0, 0.0, 22.966]], "sites_fractional": [["W", 0.1804, 0.6469, 0.0685], ["Se", 0.8487, 0.3143, 0.9966], ["Se", 0.8478, 0.3131, 0.1412], ["W", 0.3475, 0.9809, 0.0677], ["Se", 0.0124, 0.645, 0.9967], ["Se", 0.0144, 0.6476, 0.141], ["W", 0.1792, 0.1448, 0.0669], ["Se", 0.8473, 0.8132, 0.9958], ["Se", 0.8486, 0.8149, 0.1409], ["W", 0.3477, 0.4807, 0.068], ["Se", 0.0129, 0.1471, 0.9954], ["Se", 0.0149, 0.1464, 0.1405], ["W", 0.5156, 0.8144, 0.068], ["Se", 0.1802, 0.4804, 0.9963], ["Se", 0.1823, 0.4809, 0.1408], ["W", 0.515, 0.3129, 0.0676], ["Se", 0.1806, 0.9789, 0.9945], ["Se", 0.1809, 0.9806, 0.1401], ["W", 0.6822, 0.6477, 0.0689], ["Se", 0.3482, 0.3136, 0.9957], ["Se", 0.3459, 0.3112, 0.1381], ["W", 0.8478, 0.9803, 0.068], ["Se", 0.517, 0.6474, 0.9966], ["Se", 0.5137, 0.6472, 0.1404], ["W", 0.6815, 0.1469, 0.0682], ["Se", 0.3477, 0.8141, 0.9961], ["Se", 0.3483, 0.8143, 0.1403], ["W", 0.8473, 0.4798, 0.0691], ["Se", 0.5154, 0.1469, 0.9953], ["Se", 0.514, 0.1468, 0.1402], ["W", 0.0141, 0.8137, 0.068], ["Se", 0.6825, 0.4813, 0.9964], ["Se", 0.6792, 0.4792, 0.141], ["W", 0.0146, 0.3134, 0.0687], ["Se", 0.6816, 0.9807, 0.9954], ["Se", 0.6814, 0.9803, 0.1406], ["Hf", 0.2986, 0.8935, 0.4278], ["O", 0.7132, 0.6145, 0.7663], ["O", 0.5824, 0.0003, 0.593], ["Ti", 0.8487, 0.3615, 0.6435], ["O", 0.372, 0.6523, 0.8917], ["Ti", 0.5197, 0.983, 0.7781], ["O", 0.8203, 0.9826, 0.6341], ["O", 0.14, 0.5344, 0.5834], ["O", 0.7307, 0.3521, 0.8755], ["O", 0.132, 0.3944, 0.3125], ["Ti", 0.1842, 0.9276, 0.5705], ["O", 0.6767, 0.0745, 0.3759], ["O", 0.4494, 0.7814, 0.7918], ["Hf", 0.4551, 0.831, 0.5382], ["Ti", 0.5564, 0.4397, 0.5473], ["Ti", 0.0946, 0.6139, 0.5267], ["O", 0.9493, 0.1353, 0.8404], ["O", 0.9984, 0.4558, 0.4808], ["O", 0.6038, 0.4326, 0.6804], ["O", 0.0605, 0.1026, 0.6784], ["O", 0.7589, 0.2598, 0.4716], ["O", 0.1246, 0.8125, 0.3879], ["O", 0.0703, 0.797, 0.7608], ["O", 0.6364, 0.83, 0.5554], ["O", 0.7201, 0.3559, 0.7634], ["O", 0.9359, 0.4637, 0.3715], ["O", 0.1988, 0.6114, 0.7784], ["O", 0.3661, 0.6002, 0.5362], ["Ti", 0.6037, 0.1406, 0.4322], ["O", 0.4934, 0.3007, 0.7968], ["O", 0.1994, 0.1048, 0.5686], ["O", 0.8776, 0.0886, 0.308], ["Ti", 0.5209, 0.1333, 0.5983], ["O", 0.8431, 0.6439, 0.8576], ["Hf", 0.036, 0.0866, 0.7762], ["O", 0.4939, 0.5881, 0.3841], ["Ti", 0.781, 0.2804, 0.8173], ["O", 0.8785, 0.7053, 0.6659], ["Ti", 0.9651, 0.1792, 0.631], ["O", 0.3562, 0.2894, 0.7155], ["O", 0.9412, 0.9001, 0.3595], ["Hf", 0.0716, 0.7195, 0.6832], ["O", 0.8696, 0.4968, 0.5936], ["O", 0.8871, 0.2688, 0.5851], ["O", 0.4879, 0.0945, 0.7382], ["O", 0.7984, 0.7989, 0.4745], ["O", 0.7274, 0.4989, 0.5101], ["O", 0.1448, 0.2935, 0.7649], ["Hf", 0.9931, 0.831, 0.4351], ["Ti", 0.2784, 0.508, 0.6052], ["O", 0.5378, 0.2639, 0.5478], ["Ti", 0.8354, 0.7832, 0.8072], ["O", 0.4128, 0.0928, 0.4009], ["O", 0.6761, 0.5891, 0.5928], ["O", 0.1402, 0.3107, 0.4964], ["Ti", 0.1529, 0.1621, 0.4971], ["O", 0.9639, 0.237, 0.4081], ["O", 0.6275, 0.7277, 0.6763], ["O", 0.1624, 0.9263, 0.4895], ["O", 0.2701, 0.7879, 0.6937], ["Hf", 0.166, 0.9147, 0.825], ["O", 0.3683, 0.3222, 0.3508], ["Hf", 0.93, 0.242, 0.4986], ["O", 0.9915, 0.9212, 0.8417], ["O", 0.6737, 0.0912, 0.8153], ["Ti", 0.369, 0.7155, 0.7107], ["Hf", 0.2756, 0.7252, 0.847], ["O", 0.9113, 0.8455, 0.5743], ["O", 0.97, 0.1093, 0.5514], ["O", 0.3937, 0.4065, 0.5931], ["O", 0.6207, 0.3243, 0.4122], ["O", 0.4069, 0.5337, 0.7736], ["O", 0.2136, 0.1125, 0.8026], ["O", 0.7868, 0.6216, 0.4004], ["Ti", 0.9443, 0.904, 0.6558], ["Ti", 0.621, 0.8758, 0.6424], ["O", 0.2124, 0.3287, 0.8738], ["O", 0.4197, 0.6744, 0.3009], ["O", 0.9864, 0.5145, 0.6931], ["O", 0.9257, 0.2646, 0.6916], ["O", 0.484, 0.7465, 0.4543], ["O", 0.5289, 0.5202, 0.4793], ["O", 0.6879, 0.831, 0.3761], ["Ti", 0.8501, 0.6344, 0.5639], ["O", 0.0254, 0.0353, 0.4453], ["O", 0.7054, 0.7989, 0.8415], ["O", 0.2617, 0.5335, 0.6843], ["O", 0.3265, 0.2413, 0.468], ["O", 0.1139, 0.9184, 0.6517], ["Hf", 0.3409, 0.3435, 0.7977], ["Hf", 0.825, 0.4635, 0.4407], ["O", 0.5166, 0.4858, 0.8633], ["Ti", 0.3857, 0.5624, 0.4613], ["Hf", 0.6698, 0.4594, 0.8287], ["O", 0.4249, 0.7368, 0.6253], ["O", 0.3558, 0.9277, 0.8261], ["O", 0.9612, 0.3777, 0.8103], ["Ti", 0.8118, 0.9259, 0.534], ["O", 0.501, 0.9927, 0.4781], ["O", 0.6678, 0.2472, 0.6507], ["O", 0.3505, 0.9535, 0.5742], ["Hf", 0.8606, 0.0228, 0.389], ["Ti", 0.4322, 0.2643, 0.4064], ["O", 0.9585, 0.6596, 0.4877], ["O", 0.2446, 0.5096, 0.4086], ["O", 0.1313, 0.7607, 0.8776], ["Ti", 0.5221, 0.265, 0.7174], ["Ti", 0.6895, 0.6112, 0.683], ["O", 0.2556, 0.7448, 0.4946], ["Hf", 0.5082, 0.6531, 0.8386], ["Ti", 0.6697, 0.6706, 0.4233], ["Hf", 0.2707, 0.2323, 0.6385], ["O", 0.0764, 0.7316, 0.5856], ["Ti", 0.4994, 0.769, 0.3648], ["Hf", 0.0825, 0.4275, 0.7426], ["O", 0.8904, 0.9002, 0.7387], ["O", 0.554, 0.9096, 0.7072], ["O", 0.1484, 0.3173, 0.6211], ["Hf", 0.3364, 0.4764, 0.3211], ["Ti", 0.0609, 0.4114, 0.3798], ["O", 0.4093, 0.1616, 0.6466], ["O", 0.3956, 0.8451, 0.3719], ["O", 0.7951, 0.0367, 0.4755], ["O", 0.4057, 0.4453, 0.2473], ["H", 0.9528, 0.1729, 0.2949], ["H", 0.4192, 0.3691, 0.25], ["H", 0.7118, 0.1195, 0.3389], ["H", 0.9035, 0.8456, 0.3253], ["H", 0.2385, 0.333, 0.9143], ["H", 0.1133, 0.2696, 0.8698], ["H", 0.8913, 0.0615, 0.8658], ["H", 0.9306, 0.6636, 0.8732]]}, "structure_after_r2scan": {"lattice_angstrom": [[11.424, 0.0, 0.0], [-5.712, 9.894, 0.0], [0.0, 0.0, 22.966]], "sites_fractional": [["W", 0.1842, 0.6321, 0.0677], ["Se", 0.8524, 0.2982, 0.9952], ["Se", 0.8509, 0.2969, 0.1408], ["W", 0.3515, 0.9665, 0.0668], ["Se", 0.0155, 0.6289, 0.9954], ["Se", 0.018, 0.6318, 0.1406], ["W", 0.1835, 0.1304, 0.0662], ["Se", 0.8513, 0.7983, 0.9946], ["Se", 0.8523, 0.7991, 0.1403], ["W", 0.353, 0.4659, 0.0671], ["Se", 0.0167, 0.1317, 0.9942], ["Se", 0.0187, 0.1308, 0.1402], ["W", 0.5187, 0.7987, 0.0668], ["Se", 0.1834, 0.4645, 0.9962], ["Se", 0.1865, 0.4657, 0.1404], ["W", 0.5192, 0.2979, 0.0666], ["Se", 0.184, 0.9646, 0.9934], ["Se", 0.1846, 0.9653, 0.1395], ["W", 0.6853, 0.6322, 0.068], ["Se", 0.3526, 0.2982, 0.994], ["Se", 0.3505, 0.2958, 0.1378], ["W", 0.8513, 0.9651, 0.0672], ["Se", 0.5212, 0.6326, 0.9949], ["Se", 0.5179, 0.6326, 0.1402], ["W", 0.6848, 0.131, 0.0672], ["Se", 0.3508, 0.7999, 0.995], ["Se", 0.352, 0.7996, 0.1397], ["W", 0.8508, 0.4639, 0.0682], ["Se", 0.5193, 0.1319, 0.9937], ["Se", 0.5183, 0.1318, 0.1398], ["W", 0.0181, 0.798, 0.0671], ["Se", 0.6861, 0.4665, 0.9951], ["Se", 0.6834, 0.4641, 0.1405], ["W", 0.018, 0.2975, 0.0682], ["Se", 0.6853, 0.9653, 0.9939], ["Se", 0.6844, 0.9643, 0.14], ["Hf", 0.2984, 0.8983, 0.4285], ["O", 0.716, 0.6151, 0.7664], ["O", 0.5807, 0.0025, 0.5952], ["Ti", 0.8501, 0.3667, 0.6443], ["O", 0.362, 0.6423, 0.8904], ["Ti", 0.5157, 0.9843, 0.7795], ["O", 0.8218, 0.9878, 0.6345], ["O", 0.1419, 0.5402, 0.5841], ["O", 0.737, 0.3549, 0.8753], ["O", 0.1284, 0.3982, 0.3127], ["Ti", 0.1837, 0.9322, 0.5714], ["O", 0.6765, 0.0828, 0.3775], ["O", 0.4481, 0.7834, 0.7938], ["Hf", 0.4553, 0.8352, 0.5385], ["Ti", 0.5567, 0.4436, 0.5473], ["Ti", 0.0949, 0.6182, 0.5277], ["O", 0.9216, 0.1283, 0.8288], ["O", 0.9969, 0.4603, 0.4816], ["O", 0.6045, 0.4332, 0.6804], ["O", 0.06, 0.1057, 0.6785], ["O", 0.7584, 0.2653, 0.4729], ["O", 0.1249, 0.8188, 0.3886], ["O", 0.0794, 0.8073, 0.7609], ["O", 0.6367, 0.8359, 0.5554], ["O", 0.7246, 0.3576, 0.7643], ["O", 0.9333, 0.4691, 0.3723], ["O", 0.2005, 0.6162, 0.7774], ["O", 0.3667, 0.6054, 0.5362], ["Ti", 0.6022, 0.1474, 0.4339], ["O", 0.4961, 0.3015, 0.7969], ["O", 0.1975, 0.1086, 0.5702], ["O", 0.873, 0.0926, 0.3086], ["Ti", 0.5214, 0.1371, 0.5989], ["O", 0.8431, 0.6459, 0.8576], ["Hf", 0.0352, 0.0892, 0.7758], ["O", 0.4921, 0.5941, 0.3843], ["Ti", 0.785, 0.2807, 0.8182], ["O", 0.8798, 0.7067, 0.665], ["Ti", 0.965, 0.1834, 0.6315], ["O", 0.3553, 0.2881, 0.7171], ["O", 0.9403, 0.906, 0.3602], ["Hf", 0.0744, 0.7254, 0.6842], ["O", 0.8694, 0.5013, 0.5937], ["O", 0.8897, 0.2755, 0.5855], ["O", 0.4869, 0.094, 0.7358], ["O", 0.7976, 0.8048, 0.4744], ["O", 0.7267, 0.5066, 0.5099], ["O", 0.1446, 0.2955, 0.7647], ["Hf", 0.9928, 0.8361, 0.4353], ["Ti", 0.2814, 0.5127, 0.6057], ["O", 0.5398, 0.2691, 0.5479], ["Ti", 0.833, 0.7848, 0.8083], ["O", 0.4107, 0.0983, 0.4035], ["O", 0.6756, 0.591, 0.5935], ["O", 0.1389, 0.3144, 0.4964], ["Ti", 0.1521, 0.1658, 0.4984], ["O", 0.9625, 0.2429, 0.4085], ["O", 0.638, 0.7348, 0.6756], ["O", 0.1608, 0.931, 0.4906], ["O", 0.2731, 0.7916, 0.6925], ["Hf", 0.1654, 0.92, 0.8282], ["O", 0.3628, 0.3264, 0.3546], ["Hf", 0.9298, 0.2475, 0.4988], ["O", 0.9887, 0.925, 0.8406], ["O", 0.6651, 0.0917, 0.8185], ["Ti", 0.3671, 0.716, 0.7129], ["Hf", 0.273, 0.7263, 0.848], ["O", 0.9099, 0.8481, 0.5743], ["O", 0.9697, 0.114, 0.5516], ["O", 0.3936, 0.4109, 0.5945], ["O", 0.6197, 0.3295, 0.4139], ["O", 0.4067, 0.5342, 0.7735], ["O", 0.2131, 0.1199, 0.8074], ["O", 0.7873, 0.6287, 0.401], ["Ti", 0.9408, 0.9064, 0.6568], ["Ti", 0.6193, 0.8773, 0.6438], ["O", 0.2121, 0.3411, 0.8736], ["O", 0.4162, 0.6769, 0.3012], ["O", 0.9881, 0.5192, 0.6932], ["O", 0.9251, 0.2688, 0.6918], ["O", 0.4839, 0.7523, 0.4545], ["O", 0.5282, 0.5256, 0.4791], ["O", 0.6861, 0.8358, 0.3764], ["Ti", 0.8509, 0.6397, 0.5648], ["O", 0.0255, 0.0417, 0.446], ["O", 0.7019, 0.801, 0.8403], ["O", 0.2622, 0.5354, 0.6847], ["O", 0.3296, 0.2491, 0.4719], ["O", 0.1126, 0.9218, 0.652], ["Hf", 0.3415, 0.3426, 0.7995], ["Hf", 0.8248, 0.4685, 0.4414], ["O", 0.5168, 0.4855, 0.8625], ["Ti", 0.3851, 0.5681, 0.4609], ["Hf", 0.6725, 0.4595, 0.8291], ["O", 0.4286, 0.7371, 0.6267], ["O", 0.3538, 0.9304, 0.8268], ["O", 0.967, 0.3843, 0.8115], ["Ti", 0.8121, 0.9312, 0.5342], ["O", 0.5011, 0.9969, 0.4794], ["O", 0.6685, 0.2508, 0.6508], ["O", 0.35, 0.9568, 0.5744], ["Hf", 0.8587, 0.0281, 0.389], ["Ti", 0.4309, 0.2705, 0.4088], ["O", 0.9585, 0.6644, 0.4881], ["O", 0.2422, 0.514, 0.409], ["O", 0.1284, 0.7616, 0.8776], ["Ti", 0.5225, 0.2659, 0.7177], ["Ti", 0.6918, 0.6123, 0.6841], ["O", 0.2557, 0.7484, 0.4948], ["Hf", 0.5053, 0.6513, 0.8396], ["Ti", 0.6684, 0.6758, 0.4236], ["Hf", 0.2704, 0.2366, 0.64], ["O", 0.0768, 0.736, 0.586], ["Ti", 0.4973, 0.7732, 0.3643], ["Hf", 0.0826, 0.43, 0.743], ["O", 0.8914, 0.8995, 0.7379], ["O", 0.5561, 0.9099, 0.7094], ["O", 0.1482, 0.3209, 0.6214], ["Hf", 0.3323, 0.4785, 0.3208], ["Ti", 0.059, 0.4165, 0.3796], ["O", 0.4089, 0.166, 0.6457], ["O", 0.3961, 0.852, 0.3724], ["O", 0.795, 0.0418, 0.4757], ["O", 0.3946, 0.4431, 0.2474], ["H", 0.9443, 0.1741, 0.2913], ["H", 0.4035, 0.3641, 0.2441], ["H", 0.7087, 0.1259, 0.3398], ["H", 0.903, 0.8518, 0.3258], ["H", 0.2376, 0.3975, 0.9081], ["H", 0.1151, 0.3019, 0.8676], ["H", 0.8517, 0.0538, 0.8509], ["H", 0.9291, 0.6653, 0.8751]]}, "definitions": "The barrier for holes is the channel's valence edge less the insulator's, and that for electrons is the insulator's conduction edge less the channel's. By our own rule, the glass's valence edge passes over one filled level for every 20 anions, which in oxides usually puts it 0.2 to 0.7 eV under the highest, and with nitrogen can put it further. Its conduction edge passes over up to as many empty levels that are spread over fewer than ten atoms.", "run_times": ["r²SCAN and HSE06 on the channel in our DFT code, 2 runs (3 to 12 atoms): 24 to 45 s each on 16 vCPUs (AMD EPYC, Intel Xeon).", "melt, quench and vibrations of the glass with PET-MAD, 6 runs (105 atoms): 894 to 1,101 s each on 4 vCPUs (Intel Xeon).", "r²SCAN relaxation of the glass in our DFT code, 6 runs (105 atoms): 194 to 494 s each on 16 vCPUs (AMD EPYC).", "levels of the glass in our DFT code, once with HSE06 and twice with dielectric-dependent PBE0, 6 runs (105 atoms): 345 to 821 s each on 16 vCPUs (AMD EPYC, Intel Xeon).", "melt and quench of the film with PET-MAD, 16 runs (132 atoms): 2,167 to 2,782 s each on 4 vCPUs (AMD EPYC).", "relaxation of the sheet on the film with PET-MAD and D3, 16 runs (168 atoms): 325 to 737 s each on 4 vCPUs (AMD EPYC, Intel Xeon).", "r²SCAN+rVV10 relaxation of the stack in our DFT code, 16 runs (168 atoms): 107 to 567 s each on 16 vCPUs (AMD EPYC, Intel Xeon)."]}